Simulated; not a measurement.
{"formula": "Sr3Ti2VO8", "space_group": "P-3m1", "property": "band gap and magnetic moments under pressure", "method": {"name": "r²SCAN+U (U = 1.4 eV on Ti and 1 eV on V), from cells of slightly less and more volume with the shape and atoms relaxed, at 0 K", "program": "dft", "known_error": "In our tests of r²SCAN on nine mostly stiff crystals without moments, the gap's dE/d ln V was on average 1.0 eV from the measured one and its dE/dP 7 meV per GPa, though a soft crystal's error per GPa can be many times that, and those tests say nothing of a magnet's slopes."}, "notes": ["The remaining notes are on the crystal's structure and ground state.", "In our tests on oxides, the gap in r²SCAN with a U missed measured ones by 0.5 eV on average, and was about as often too wide as too narrow.", "r²SCAN+U can choose the wrong magnetic order, or give one to a crystal that really has none."], "caution": "Some of these results are doubtful; see the notes after them.", "values": {"gap_slope_with_pressure_meV_per_GPa": null, "gap_slope_with_log_volume_eV": null, "least_direct_gap_slope_with_log_volume_eV": null, "log_moment_slope_with_log_volume": null, "hydrostatic_bulk_modulus_GPa": null}, "structure": {"cell": {"a": 5.649, "c": 7.18}, "sites": [["Sr", "1a", 0, 0, 0], ["Sr", "2d", "1/3", "2/3", 0.3624], ["Ti", "2d", "1/3", "2/3", 0.7946], ["V", "1b", 0, 0, 0.5], ["O", "2d", "1/3", "2/3", 0.0425], ["O", "6i", 0.1656, 0.8344, 0.6847]], "relaxed_in": "r²SCAN+U (U = 1.4 eV on Ti and 1 eV on V)", "starting_structure": "a calculated one from the Alexandria database"}, "ground_state": {"method": "r²SCAN+U", "program": "dft", "energy_above_hull_meV_per_atom": 92, "band_gap_eV": 1.72, "magnetic_order": "antiferromagnetic"}, "notes_on_the_results": {"notes": ["Under pressure the cell has a strain that costs next to nothing, so no slope is given.", "Its elastic constants didn't settle whether the structure is mechanically stable, and these results are for it with its symmetry kept.", "The remaining notes are on the crystal's structure and ground state.", "The lowest calculated mixture of competing phases rests on the fitted energy of V, with which that metal's compounds are usually off by 0.1 eV for each of its atoms, and seldom by over 0.3. Alloys and other metal-rich compounds of V are left out in r²SCAN+U, and one of them might lower the mixture."]}, "run_times": {"this_property": ["r²SCAN+U relaxation in a fixed cell, 5 runs (28 atoms, 108 k-points, spin-polarised): from 40 s (4 steps) to 2.6 min (9 steps) on 16 vCPUs (Intel Xeon), summing to 8.6 min."]}}